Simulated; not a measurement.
{"formula": "La3S4", "space_group": "I-43d", "property": "relaxed structure and ground state", "method": {"name": "vdW-DF2", "program": "VASP 6.6.1", "in_general": "The crystal is relaxed with density functional theory in VASP, a plane-wave PAW code, using vdW-DF2, a nonlocal van der Waals functional, with spin. DFT starts from a learned potential's guess (PET-MAD or PET-OMat) where that lies near the starting structure, and from the starting structure too where the guess goes far. A few collinear magnetic orders are tried wherever a moment survives, and the relaxation keeps the starting symmetry unless such an order lowers it. All this is at 0 K, for perfectly ordered crystals, without zero-point energy, spin–orbit coupling or a Hubbard U. VASP gives the energies, forces and stresses, and our own optimiser moves the atoms and the cell, with the stress corrected for the finite cutoff."}, "values": {"volume_Å3_per_atom": 26.06, "density_g_per_cm3": 4.96, "formation_energy_eV_per_atom": -2.335, "band_gap_eV": 0.0, "magnetic_order": "none"}, "structure": {"cell": {"a": 9.003}, "sites": [["La", "12a", 0.375, 0, 0.25], ["S", "16c", 0.0719, 0.0719, 0.0719]], "relaxed_in": "vdW-DF2", "starting_structure": "a measured one from the Crystallography Open Database", "before_relaxation": {"space_group": "I-43d", "cell": {"a": 8.73}, "sites": [["La", "12a", 0.375, 0, 0.25], ["S", "16c", 0.075, 0.075, 0.075]]}}, "measured": ["Measured at an unlisted temperature: a = 8.730 Å (Bulletin de la Societe Chimique de France, page 30, 1969; COD 1539565). The relaxed volume is 9.7% larger. In the measured cell, the relaxed fractional coordinates put every atom within 0.05 Å of its measured place."], "notes_on_the_results": {"notes": ["Relaxed La₃S₄: space group I-43d, 14 atoms in the primitive cell, 26.06 Å³ per atom, 4.96 g/cm³", "Neighbours: La has 8 S (4 at 3.01 and 4 at 3.23 Å). S has 6 La (3 at 3.01 and 3 at 3.23 Å).", "Formation energy: −2.335 eV per atom, from double hcp La (space group P6_3/mmc) and orthorhombic S₈ (space group Fddd).", "Magnetism: no moments. No lower state came from starting with parallel spins.", "Band gap (vdW-DF2): none, so it is a metal. The density of states at the Fermi level, averaged over about 0.1 eV, is 1.27 per eV per atom."]}, "run_times": {"this_calculation": ["VASP, vdW-DF2 single point, 4 runs (14 atoms): from 56 s (4×4×4 k-mesh, light settings) to 2.6 min (4×4×4 k-mesh, spin-polarised, light settings) on 16 vCPUs, summing to 6.1 min.", "The learned potential PET-OMat, finite-difference Hessian to precondition DFT's relaxation (14 atoms): 12 s on 4 vCPUs (AMD EPYC).", "VASP, vdW-DF2 relaxation (14 atoms, 4×4×4 k-mesh, 4 steps): 11 min on 16 vCPUs (AMD EPYC).", "VASP, vdW-DF2 single point with band energies (14 atoms, 5×5×5 k-mesh, bands at 32 k-points): 3.3 min on 16 vCPUs (Intel Xeon).", "Together these used 5.6 vCPU-hours."]}}